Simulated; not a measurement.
{"formula": "TlLa5Se8", "space_group": "I-4", "property": "relaxed structure and formation energy", "method": {"name": "r²SCAN+rVV10", "program": "dft"}, "notes": ["A learned potential took the relaxation's first steps, and DFT finished it. No distortion of lower symmetry was looked for, except any that an order of spins or orbitals brings, so the crystal may be unstable against one.", "The values with spin–orbit coupling rest on a further run, with no atom moved. All the others leave it out.", "The hull is built from a list of measured and predicted phases of these elements, in the same method. Most of those were relaxed by a learned potential and then loosely by DFT, which in a few left the potential's cell as it was.", "Without spin–orbit coupling, which lowers free atoms of Tl, Pb, Bi and Po, the cohesive energy is too high.", "A label such as La1 counts that element's sites, in the structure's order.", "Our list of phases has no other structure of this formula, so none was compared.", "The relaxed crystal is itself among the listed phases, one from the Materials Project.", "The gap in r²SCAN+rVV10 is typically 20 to 30% too narrow, by our tests."], "values": {"formation_energy_eV_per_atom": -2.163, "energy_above_hull_meV_per_atom": 0, "cohesive_energy_eV_per_atom": 5.38, "band_gap_eV": 1.53, "gap_is_direct": false, "least_direct_gap_eV": 1.87, "density_g_per_cm3": 6.69, "volume_Å3_per_atom": 27.14, "magnetic_order": "none", "formation_energy_with_spin_orbit_eV_per_atom": -2.153, "band_gap_with_spin_orbit_eV": 1.52, "least_direct_gap_with_spin_orbit_eV": 1.85, "dimensions_of_bonding": 3, "is_polar": false, "nearest_neighbours_Å": {"La–Se": 3.01, "Tl–Se": 3.19}, "neighbours": {"Tl": "8 Se (4 at 3.19 and 4 at 3.34 Å)", "La1": "8 Se (4 at 3.05 and 4 at 3.19 Å)", "La2": "8 Se at 3.01 to 3.35 Å", "Se1": "5 La at 3.01 to 3.35 Å and 1 Tl at 3.34 Å", "Se2": "5 La at 3.04 to 3.22 Å and 1 Tl at 3.19 Å"}, "lowest_mixture_of_other_formulas": [{"formula": "La2Se3", "space_group": "Pnma", "share_of_atoms": 0.714, "formation_energy_eV_per_atom": -2.356, "structure_is_by_analogy": true}, {"formula": "TlLaSe2", "space_group": "R-3m", "share_of_atoms": 0.286, "formation_energy_eV_per_atom": -1.645, "structure_is_by_analogy": true}], "energy_above_that_mixture_meV_per_atom": -10}, "measured": ["Measured on TlLa5Se8 (Th3P4 type, I-43d): density 6.64 g/cm³ (X-ray)."], "structure": {"cell": {"a": 9.161, "c": 9.053}, "sites": [["Tl", "2a", 0, 0, 0], ["La", "2c", 0, 0.5, 0.25], ["La", "8g", 0.1327, 0.2523, 0.6297], ["Se", "8g", 0.0749, 0.1811, 0.3111], ["Se", "8g", 0.0777, 0.3353, 0.9495]], "relaxed_in": "r²SCAN+rVV10", "before_relaxation": {"source": "a calculated one from the Materials Project", "space_group": "I-4", "cell": {"a": 9.21, "c": 9.094}, "sites": [["Tl", "2a", 0, 0, 0], ["La", "2c", 0, 0.5, 0.25], ["La", "8g", 0.1327, 0.2526, 0.6298], ["Se", "8g", 0.0742, 0.1824, 0.312], ["Se", "8g", 0.0774, 0.3355, 0.9487]]}}, "notes_on_the_results": {"notes": ["Through its 8 Se, Tl shares faces with 8 La, edges with 4 La, and corners with 8 La. Through its 8 Se, La1 shares faces with 8 La, edges with 4 Tl, and corners with 8 La. Through its 8 Se, La2 shares faces with 2 Tl and 6 La, edges with 4 La, and corners with 2 Tl and 6 La.", "The formation energy is relative to hcp Tl, double hcp La and trigonal Se.", "No moments survive from a start with parallel spins.", "The band gap is indirect, from the zone-boundary point k = (0.5, 0.5, 0) to Γ. The least direct gap lies at the zone-boundary point k = (0.5, 0.5, 0). Here k is in the reciprocal axes of the conventional cell."], "on_the_method": {"known_error": "On compounds with a large volume per atom in our tests, it missed measured formation enthalpies by 0.06 eV per atom and volumes by 1.7% on average. Its competing phases and elements may have used any of our builds. Put on one zero, their energies agreed within 0.13 meV per atom in nine of ten, but about one magnetic run in fifty ended in another state."}}, "run_times": {"relaxation_and_ground_state": ["r²SCAN+rVV10 single point, 2 runs (14 atoms, 3×3×3 k-mesh): 15 s (spin-polarised) and 16 s on 4 vCPUs (Intel Xeon).", "r²SCAN+rVV10 relaxation, 2 runs (14 atoms): 15 s (96 k-points, 2 steps) and 20 s (3×3×3 k-mesh, 6 steps) on 16 vCPUs (Intel Xeon).", "r²SCAN+rVV10 single point with band energies (14 atoms, 3×3×3 k-mesh, bands at 44 k-points): 29 s on 16 vCPUs (Intel Xeon).", "r²SCAN+rVV10 single point with band energies, 2 runs (14 atoms, 3×3×3 k-mesh): 20 s (bands at 8 k-points) and 36 s (bands at 15 k-points) on 4 vCPUs (Intel Xeon).", "r²SCAN+rVV10+SOC single point with band energies (14 atoms, 3×3×3 k-mesh, bands at 10 k-points): 18 s on 16 vCPUs (Intel Xeon).", "Together these used 28 vCPU-minutes."]}}